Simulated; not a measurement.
{"formula": "CsCaInS3", "space_group": "Cmcm", "property": "effective masses", "method": {"name": "r²SCAN+rVV10 without spin–orbit coupling or phonons, as the bare bands' conductivity masses, averaged over each edge's carriers at 300 K", "program": "The DFT code and BoltzTraP2 26.3.1", "known_error": "In our tests against HSE06 with spin–orbit coupling, r²SCAN's mean masses were 8% off for the electrons of 12 semiconductors and 13% off for the holes of nine, which were mostly too light."}, "notes": ["A carrier's mass is the harmonic mean over directions.", "The distance to the next band is the least at one k-point, among the states within 0.1 eV of the edge.", "The remaining notes are on the crystal's structure and ground state.", "The gap in r²SCAN+rVV10 is typically 20 to 30% too narrow, by our tests."], "structure": {"cell": {"a": 4.141, "b": 15.507, "c": 11.021}, "sites": [["Cs", "4c", 0, 0.2626, 0.25], ["Ca", "4a", 0, 0, 0], ["In", "4c", 0, 0.544, 0.25], ["S", "4c", 0, 0.9466, 0.25], ["S", "8f", 0, 0.3806, 0.5593]], "relaxed_in": "r²SCAN+rVV10", "starting_structure": "a calculated one from the Open Quantum Materials Database"}, "values": {"electron_mass_mₑ": 0.39, "electron_masses_by_direction_mₑ": {"along a": 0.25, "along c": 0.43, "along b": 0.69}, "electron_density_of_states_mass_mₑ": 0.4, "effective_density_of_conduction_states_at_300_K_per_cm3": 6.4e+18, "conduction_bottom_at": "Γ", "distance_to_the_next_conduction_band_eV": 0.52, "hole_mass_mₑ": 1.6, "hole_masses_by_direction_mₑ": {"along a": 0.58, "along b": 6.9, "along c": 38}, "hole_density_of_states_mass_mₑ": 3.7, "effective_density_of_valence_states_at_300_K_per_cm3": 1.8e+20, "valence_top_at": "Γ", "distance_to_the_next_valence_band_eV": 0.0}, "ground_state": {"method": "r²SCAN+rVV10", "program": "dft", "energy_above_hull_meV_per_atom": 67, "magnetic_order": "none"}, "run_times": {"this_property": ["r²SCAN+rVV10 single point with band energies, 6 runs (12 atoms, 24 k-points): from 10 s (bands at 42 k-points) to 26 s (bands at 320 k-points) on 16 vCPUs (Intel Xeon), summing to 99 s.", "r²SCAN+rVV10 single point with band energies (12 atoms, 24 k-points, bands at 1 k-point): 8 s on 4 vCPUs (Intel Xeon).", "BoltzTraP2, band interpolation and Boltzmann transport (12 atoms, 7 bands, 529 irreducible k-points): 15 s on 4 vCPUs (AMD EPYC).", "Together these used 28 vCPU-minutes."]}}